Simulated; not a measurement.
{"fragment": "(CH3)3CN", "formula": "C4H9N", "face": "Mo(111)", "about": "Part of a network of reactions for the thermal atomic layer deposition of Mo on itself. The slab was cut from the crystal at rev-vdW-DF2's lattice (a = 3.149 Å), and is 9.7 Å thick, with its lowest 50% of atoms held. In rev-vdW-DF2 its surface energy is 8% above that of the lowest face that was tried, (110). In rev-vdW-DF2's tests of this slab with Cl, CO and an adatom, a finer k-mesh than the energies' moved an energy of adsorption by up to 0.03 eV (1.5%), a wider cell (where the site was the same) by 0.010 eV (0.6%), and more held layers by 0.06 eV (3.7%), where the percentages are of those energies' mean size.", "method": "Plane-wave PAW DFT. rev-vdW-DF2 made the structures and vibrations, from starts that learned potentials proposed, and r²SCAN+rVV10, optB88-vdW and RPBE are single points on those structures. optB88-vdW is close kin to rev-vdW-DF2, so their agreement shows little, and RPBE has no dispersion, so it binds large fragments too weakly. A star marks what is adsorbed. Each fragment is alone in its cell on a clean face, where a film that grows is crowded and rough. Energies are electronic, with no zero-point energy unless they say so. The slab is Mo84, with its lowest 42 atoms held, in a cell of 1.20 nm² by 27.5 Å, with a dipole correction. Its k-mesh is 2×2 shifted for structures and 3×3 shifted for energies, which are extrapolated from a Gaussian smearing of 0.2 eV. Each energy had a search for lower electronic states. rev-vdW-DF2's also tested for a magnet, and the other methods have spin only where it found one. Free molecules and solids were relaxed in rev-vdW-DF2 too, in cells and meshes of their own, and each method has one cutoff for them and the slab. Atoms count as bonded within 1.22 times the sum of their covalent radii plus 0.1 Å, and hollows of different stacking aren't told apart. Wavenumbers are with the slab held still, so by the reduced mass the stretch of a bond to one of its atoms is too low, by up to about half where that atom is much the lighter.", "search": "The learned potential PET-MAD relaxed 112 starts, which were made by docking it at random sites. It then tried 96 changes to the lowest. Another learned potential relaxed 144 more starts. DFT relaxed 5 of the proposed structures.", "known_errors": ["Against 9 binding energies of H, O and small molecules on Ru, Rh and Ir, derived from measurements, the mean absolute error was 0.33 eV (29% of the mean size) in rev-vdW-DF2, 0.49 (43%) in r²SCAN+rVV10, 0.33 (29%) in optB88-vdW and 0.29 (25%) in RPBE. In rev-vdW-DF2, all of them were too strong. RPBE's error is mostly that of NH₃ and two alkanes, which it binds too weakly or not at all. In rev-vdW-DF2, 7 differences between them of over 0.2 eV (0.61 on average) were 25% off, and 100% had the right sign. So rev-vdW-DF2 missed our pass mark (0.2 eV and 25%, with differences under 50% off and 85% right in sign). Trends between faces are barely tested. No measured case had a halogen, a precursor or a large ligand, or was on Mo or a compound.", "A random 75 early fragments were searched again, about three times as hard and from another seed. In rev-vdW-DF2 that found a state over 0.1 eV lower (3% of a mean formation energy) in 6 of them, by at most 0.8 eV. The larger ones among them had had about 50 to 65 starts on PET-MAD, where later ones have 112."], "first_starts_that_became_something_else_on_PET-MAD": {"CH3C(CH3)NCH3*": 15}, "formation_energy_eV": {"reaction": "4 CH4(g) + NH3(g) → (CH3)3CN* + 5 H2(g)", "rev-vdW-DF2": 1.4, "r²SCAN+rVV10": 1.61, "optB88-vdW": 1.37, "RPBE": 3.45, "range": "2.08 eV, 106% of their mean size (0.24 eV without RPBE)", "signs": "agree"}, "in_rev-vdW-DF2": {"bonded": "N to 4 Mo", "bonds_to_the_slab_Å": {"N14–Mo(s)": [2.13, 2.21, 2.25, 2.26]}, "own_bonds_Å": {"C1–C5": 1.53, "C5–C6": 1.53, "C5–C10": 1.54, "C5–N14": 1.51}, "bader_charge_e": -1.01, "bader_charges_e": {"C1": 0.01, "C5": 0.33, "C6": 0.0, "C10": -0.04, "N14": -1.24}, "work_function_eV": {"clean": 4.27, "with_it": 3.66}, "d_band_centre_of_the_bonded_atoms_when_clean_eV": -0.17, "largest_move_of_a_slab_atom_Å": 0.25, "wavenumbers_cm-1": "48 76 85 197 218 239 262 297 337 355 370 458 474 547 747 847 886 887 917 983 1000 1128 1193 1197 1317 1328 1357 1403 1405 1417 1429 1438 1448 2825 2830 2870 2910 2948 2957 2972 2994 3000", "poses_and_their_eV_above_it_on_the_structures_mesh": [["N to 4 Mo", 0.0], ["N to 2 Mo", 0.01], ["N to 2 Mo", 0.02], ["N to 3 Mo", 0.04]], "structure_Å": "C1 0.00 0.00 2.85; H2 -0.01 0.10 3.95; H3 -1.05 -0.16 2.53; H4 0.57 -0.90 2.57; C5 0.60 1.25 2.19; C6 -0.21 2.49 2.58; H7 0.23 3.39 2.11; H8 -0.19 2.64 3.67; H9 -1.27 2.39 2.27; C10 2.04 1.43 2.69; H11 2.68 0.58 2.38; H12 2.08 1.48 3.79; H13 2.48 2.38 2.33; N14 0.59 1.06 0.69; Mo(s) 0.22 2.17 -1.19; Mo(s) 1.14 -0.48 -0.67; Mo(s) 2.65 1.66 -0.02; Mo(s) -1.39 0.27 -0.02"}, "run_times": ["a search for a fragment's poses with the learned potential PET-MAD (98 atoms): 963 s on 16 vCPUs (Intel Xeon).", "relaxations with a learned potential, and not DFT (98 atoms): 20 s on one shared H100.", "rev-vdW-DF2 relaxation of a slab, 6 runs (84 to 98 atoms): 71 to 380 s each on 16 vCPUs (AMD EPYC, Intel Xeon).", "rev-vdW-DF2 single point on a slab, with a search for lower electronic states, 4 runs (84 to 98 atoms): 73 to 1,605 s each on 16 vCPUs (AMD EPYC, Intel Xeon).", "r²SCAN+rVV10 single point on a slab, with a search for lower electronic states, 2 runs (84 to 98 atoms): 220 to 739 s each on 16 vCPUs (AMD EPYC, Intel Xeon).", "optB88-vdW single point on a slab, with a search for lower electronic states, 2 runs (84 to 98 atoms): 70 to 114 s each on 16 vCPUs (AMD EPYC).", "RPBE single point on a slab, with a search for lower electronic states, 2 runs (84 to 98 atoms): 80 to 157 s each on 16 vCPUs (AMD EPYC, Intel Xeon).", "rev-vdW-DF2 force constants of an adsorbate by finite differences in the DFT code, 3 runs (98 atoms): 1,101 to 1,475 s each on 16 vCPUs (Intel Xeon)."]}